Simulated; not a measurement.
{"formula": "Cs2SnBr6", "space_group": "Fm-3m", "property": "the gap in a hybrid made for molecules, with unscreened exchange at long range", "method": {"name": "a long-range corrected hybrid, starting from the crystal as relaxed in r²SCAN+rVV10", "program": "dft", "settings": {"hybrid": "LC-wPBE"}, "run_in": "LC-ωPBE", "as_run": ["The DFT code calculated the crystal as relaxed in r²SCAN+rVV10, with no atom moved, in LC-ωPBE, which has no exact exchange at short range and 100% at long range, on PBE."], "in_general": "CAM-B3LYP (Yanai et al., 2004) and LC-ωPBE (Vydrov and Scuseria, 2006) lack a crystal's screening. Spin–orbit coupling and zero-point motion are left out. Allowing for those, in our tests CAM-B3LYP's gaps were 1 to 3 eV too wide in semiconductors and main-group oxides, and LC-ωPBE's 4 to 5, reaching 5 and 7 with partly filled d shells. CAM-B3LYP was within about 1 eV in alkali halides and alkaline-earth fluorides. The DFT code gives the levels and the moments. Our own scripts find the band edges, taking levels between the k-mesh's points from a like hybrid of shorter range."}, "notes": ["The DFT code calculated the crystal as relaxed in r²SCAN+rVV10, with no atom moved, in LC-ωPBE, which has no exact exchange at short range and 100% at long range, on PBE."], "structure": {"cell": {"a": 10.778}, "sites": [["Cs", "8c", 0.25, 0.25, 0.25], ["Sn", "4a", 0, 0, 0], ["Br", "24e", 0.2434, 0, 0]], "relaxed_in": "r²SCAN+rVV10", "starting_structure": "a calculated one from the Materials Project"}, "values": {"band_gap_by_LC-ωPBE_in_eV": 7.32}, "notes_on_the_results": {"notes": ["Band gap (LC-ωPBE): 7.32 eV, direct, at Γ. r²SCAN+rVV10's own gap is 1.66 eV, and direct."]}, "run_times": {"this_calculation": ["LC-ωPBE single point (9 atoms, 3×3×3 k-mesh): 21 s on 16 vCPUs (AMD EPYC).", "The DFT code, double-range-separated hybrid single point with band energies (9 atoms, 3×3×3 k-mesh, bands at 3 k-points): 22 s on 16 vCPUs (AMD EPYC).", "Together these used 11 vCPU-minutes."]}}